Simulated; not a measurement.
{"formula": "InSe", "space_group": "C2/m", "property": "point defect", "of": {"defect": "P on Se's site"}, "method": {"name": "HSE06 supercell at one k-point, with the atoms held where r²SCAN+rVV10 left them after a search in PBEsol, and corrected for its size", "program": "VASP 6.6.1, with our DFT code for the band gap and the permittivities, and pydefect 0.10.1 for the correction", "known_error": "Only two deep acceptors' levels were checked, which were 0.06 and 0.13 eV deeper than measured."}, "notes": ["Charges from +3 to −1 were calculated, in a supercell of 48 atoms whose images lie 11.1 Å apart. There, at one mean-value k-point, away from Γ, VASP relaxed 15 defect structures with PBEsol, and then, with r²SCAN+rVV10, the best at each charge that the defect held. A relaxation stops, often at its first step in the second functional, once it is predicted to gain under 4 meV more in the first or 8 meV in the second, and that gain is counted. One that runs out of steps may have up to 50 meV left. The size correction (after Kumagai and Oba) uses a static permittivity of 11 to 20 by axis.", "Only the nearest neighbours are listed, so longer bonds may be left out.", "The remaining notes are on the crystal's structure and ground state.", "The gap in r²SCAN+rVV10 is typically 20 to 30% too narrow, by our tests."], "caution": "The crystal's structure or ground state is in some doubt; see the notes after the results.", "values": {"host_band_gap_eV": 1.58, "stable_charges": [1, -1], "transition_levels": [{"charges": "+1/-1", "above_valence_band_eV": 0.38, "below_conduction_band_eV": 1.2}]}, "structure": {"cell": {"a": 11.752, "b": 4.106, "c": 4.711, "beta": 110.35}, "sites": [["In", "4i", 0.1131, 0, 0.4644], ["Se", "4i", 0.3424, 0, 0.8506]], "relaxed_in": "r²SCAN+rVV10", "starting_structure": "a calculated one from the Materials Project"}, "ground_state": {"method": "r²SCAN+rVV10", "program": "our DFT code", "energy_above_hull_meV_per_atom": 14, "magnetic_order": "none"}, "notes_on_the_results": {"notes": ["VASP then ran HSE06 on five of the defect's structures and on the perfect cell, with the atoms held. Those are the states that were stable in r²SCAN or might become so, and the hybrid hasn't tested any other charge. The valence-band top is the perfect cell's highest level, moved by r²SCAN's step from its k-point to the true top, and the gap of 1.6 eV is HSE06's by our DFT code.", "As the Fermi level rises through the gap, the defect's charge goes from +1 to −1. (+1/−1) lies 0.38 eV above the valence-band top and 1.20 eV below the conduction-band bottom. It takes more than one electron at once (negative U), and there the charge 0 lies 0.29 eV higher.", "Counting from the valence-band top, the study from r²SCAN+rVV10's energies, in the same gap, has (+1/−1) at 0.23 eV.", "At a charge of −1, it has 3 In at 2.57 Å, where Se had 3 In at 2.68 Å. At a charge of +1, it has 1 Se at 2.32 Å and 2 In at 2.59 Å, where Se had 3 In at 2.68 Å (of which 1 In is now 4.02 Å away), and lies 0.7 Å off the site.", "The remaining notes are on the crystal's structure and ground state.", "The crystal lies 14 meV per atom above another structure of this formula, one from the Materials Project in space group R3m."]}, "run_times": {"this_property": ["Our DFT code, r²SCAN single point, 2 runs (4 atoms): 6 s (100 k-points) and 10 s (360 k-points) on 4 vCPUs (AMD EPYC).", "Our DFT code, r²SCAN single point with band energies, 5 runs (4 atoms): from 6 s (100 k-points, bands at 11 k-points) to 10 s (100 k-points, bands at 156 k-points) on 4 vCPUs (AMD EPYC), summing to 38 s.", "Our DFT code, HSE06 single point with band energies (4 atoms, 147 k-points, bands at 8 k-points): 80 s on 16 vCPUs (AMD EPYC).", "Our DFT code, r²SCAN DFPT Γ-point phonons, permittivity and Born charges with their ground state (4 atoms, 147 k-points, 784-point k-mesh for the density and further k-points of its own for the field's response): 34 s on 16 vCPUs (AMD EPYC).", "pydefect, finite-size charge corrections, 34 runs: 2 to 3 s each on 4 vCPUs (AMD EPYC), summing to 80 s.", "Its runs, timed or not, include those on the perfect crystal, and the semilocal search for the defect's structures."]}}